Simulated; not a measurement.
{"formula": "CoHF3", "space_group": "P2_1/c", "property": "magnetic ordering temperature, exchange couplings and magnons", "method": {"name": "r²SCAN+U+rVV10 (U = 2.3 eV on Co) fit to collinear orders' energies, with a classical Monte Carlo", "program": "The DFT code and UppASD 6.0.2", "known_error": "On oxides and fluorides with a U it was mostly too low, and came within a quarter of the measured ordering temperature for 7 of 9 in our first test but only 1 of 11 in a second, where it gave 0.1 to 2 times the measured one, and it was far too high for a ferromagnetic iodide."}, "notes": ["These values belong to the calculated collinear order, which may well not be the real one, and another order would have others.", "The couplings are from the energies of collinear orders, with the relaxed crystal held. 14 runs were made, in cells of up to 40 atoms. The k-meshes have 27 to 54 points.", "The Curie–Weiss temperature is much rougher than an ordering temperature, and can have the wrong sign where couplings compete.", "A coupling's neighbours are the number of such pairs that an atom of its first site has, on average.", "With the same couplings, quantum spins S would have mean-field and Curie–Weiss temperatures (S + 1)/S times as large as these classical ones.", "With a U the couplings and magnons may still be too strong. Classical spins order too low, which can hide that in the temperature.", "The remaining notes are on the crystal's structure and ground state.", "In our tests on five chlorides and bromides, the gap in r²SCAN with a U was up to 1.5 eV too narrow. We have tested no fluoride, whose gap may be several eV too narrow.", "r²SCAN+U+rVV10 can choose the wrong magnetic order, or give one to a crystal that really has none."], "caution": "Some of these results are doubtful; see the notes after them.", "values": {"neel_temperature_K": 8.4, "mean_field_temperature_K": 20, "curie_weiss_temperature_K": -24, "model_keeps_the_order": null, "magnon_bandwidth_meV": null, "mean_spins_with_what_they_induce_μB": {"Co": 3.0}, "chief_couplings": [{"pair": "Co–Co", "distance_Å": 3.06, "neighbours": 1, "spins": "parallel", "J_meV": 0.93}, {"pair": "Co–Co", "distance_Å": 3.2, "neighbours": 1, "spins": "parallel", "J_meV": -1.49}, {"pair": "Co–Co", "distance_Å": 3.64, "neighbours": 2, "spins": "opposed", "J_meV": -0.98}, {"pair": "Co–Co", "distance_Å": 3.68, "neighbours": 2, "spins": "opposed", "J_meV": -1.64}, {"pair": "Co–Co", "distance_Å": 5.18, "neighbours": 1, "spins": "opposed", "J_meV": -0.37}, {"pair": "Co–Co", "distance_Å": 5.2, "neighbours": 2, "spins": "parallel", "J_meV": 0.02}]}, "structure": {"cell": {"a": 5.465, "b": 5.2, "c": 7.283, "beta": 88.92}, "sites": [["Co", "4e", 0.1059, 0.2421, 0.4087], ["H", "4e", 0.4138, 0.7249, 0.102], ["F", "4e", 0.0671, 0.0815, 0.1595], ["F", "4e", 0.2285, 0.5828, 0.0338], ["F", "4e", 0.4573, 0.1607, 0.845]], "relaxed_in": "r²SCAN+U+rVV10 (U = 2.3 eV on Co)", "starting_structure": "a calculated one from the Alexandria database"}, "ground_state": {"method": "r²SCAN+U+rVV10", "program": "dft", "energy_above_hull_meV_per_atom": 35, "magnetic_order": "antiferromagnetic"}, "notes_on_the_results": {"notes": ["They are fitted to E = −Σ J e·e over pairs of unit vectors, so a positive J favours parallel spins. There are 7 couplings, out to 5.3 Å, which take in those of longer bonds. Of the couplings, 1 is too small to tell from none, and taken as none. The fit misses the energies by 0.01 meV per spin, where those energies span 5.6 meV per spin.", "All of one atom's couplings add up to: Co +5.09 meV. In such a sum each counts as positive where it favours this order. In the model, parallel spins lie 5.6 meV per spin above this order, with the structure held.", "Cooled in UppASD, the model ends in a spiral or canted state, 0.03 meV per spin below this order. That gain is 1.0% of the cooled state's energy. In that state the Co–Co pairs at 3.20 Å that are parallel in this order have a mean cosine of +0.50, and the Co–Co pairs at 3.64 Å that are opposed in this order have a mean cosine of −0.83. The gain is under twice what the fit misses its own energies by, so it doesn't show which state is really lower.", "In a classical Monte Carlo (UppASD) the cooled state orders at 8.4 K, against 20 K in mean field. That state isn't the collinear order that was calculated, but is nearly level with it and has no net moment either, so its temperatures are taken for the crystal's."]}, "run_times": {"this_property": ["r²SCAN+U+rVV10 single point, 14 runs (spin-polarised): from 7 s (20 atoms, 54 k-points) to 61 s (40 atoms, 3×3×3 k-mesh) on 16 vCPUs, summing to 5.2 min.", "UppASD, classical Heisenberg Monte Carlo temperature scan with the model's ground state (8 spins and 36 couplings per cell, supercells of some thousands of spins): 66 s on 16 vCPUs (AMD EPYC).", "Together these used 1.7 vCPU-hours."]}}